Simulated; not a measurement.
{"formula": "DyCuCd", "space_group": "P-62m", "property": "orbital make-up of the electronic states", "method": {"name": "r²SCAN, with Löwdin's projections of the states", "program": "our DFT code", "known_error": "In our tests on 61 crystals, our DFT code and VASP agreed within 0.05 eV on a centre and 1 point on a share nine times in ten, but another choice of orbitals often changes a share by 10 to 60% of itself, and typically moves a centre by 0.1 eV, or by 0.3 for an early metal's d and 0.7 for a metal's p."}, "notes": ["Our DFT code projects the states on free atoms' orbitals, made orthogonal by Löwdin's method, and our own script averages over energy, so counts and shares are approximate.", "A shell's centre is the mean energy of the middle 80% of its filled states, over all its element's atoms, and its marks are the means around their 10% and 90% points. Its count includes its share of the bonds, so a formally empty shell has one too.", "In our tests against measurement (in arXiv:1505.05245 and arXiv:2007.11150), r²SCAN put the d states of Zn and Cd 1.6 to 3.2 eV too high.", "Energies are from the Fermi level, and states are counted down to −12 eV, or −17 for Dy 5d and Cd 4d. A shell may have gaps between its marks, so its centre is a mean and needn't be a level. Weight in a distant band can pull a mark far out, and the centre too.", "Densities of states are of both spins, and are converged to about 5%, except beside narrow peaks and in dips. Those at the Fermi level are averaged over about 0.1 eV, so beside a steep edge they take in its tail.", "The rest of the states lies in shells that aren't named, such as most elements' outer s, or in no orbital, as between the atoms. Most metals' empty p shells aren't projected on, so their neighbours' counts and shares take in part of that weight.", "The d shell of Dy is wide enough to take in part of the neighbours' states, so its weight in the filled states and at the Fermi level can be too high.", "The remaining notes are on the crystal's structure and ground state.", "Dy is calculated as trivalent, with its 4f electrons held in the core, so their moment and levels are left out. Its PAW file is pslibrary's, regenerated with an added f projector that was set by agreement with VASP."], "values": {"filled_shells": {"Dy 5d": {"electrons_per_atom": 2.5, "centre_eV": -1.94, "lower_mark_eV": -4.9, "upper_mark_eV": -0.2}, "Cu 3d": {"electrons_per_atom": 9.7, "centre_eV": -3.19, "lower_mark_eV": -3.6, "upper_mark_eV": -2.8}, "Cd 4d": {"electrons_per_atom": 9.9, "centre_eV": -9.0, "lower_mark_eV": -9.3, "upper_mark_eV": -8.8}}, "states_at_the_fermi_level_per_eV_per_atom": 0.59, "mean_states_per_eV_per_atom_in_ranges_from_the_fermi_level": {"−1.5 to 0 eV": 0.51, "−0.3 to 0 eV": 0.68, "0 to 0.3 eV": 0.73, "0 to 1.5 eV": 0.51}, "shares_at_the_fermi_level_percent": {"Dy 5d": 57, "Cu 3d": 4, "Cd 4d": 1, "the rest": 38}, "states_at_the_fermi_level_per_eV_per_atom_of_its_element": {"Dy 5d": 1.02, "Cu 3d": 0.077, "Cd 4d": 0.011}}, "structure": {"cell": {"a": 7.391, "c": 3.89}, "sites": [["Dy", "3f", 0.412, 0, 0], ["Cu", "1a", 0, 0, 0], ["Cu", "2d", "1/3", "2/3", 0.5], ["Cd", "3g", 0.75, 0, 0.5]], "relaxed_in": "r²SCAN", "starting_structure": "a calculated one from the Materials Project"}, "ground_state": {"method": "r²SCAN", "program": "our DFT code", "energy_above_hull_meV_per_atom": 3, "magnetic_order_without_4f_moments": "none"}, "notes_on_the_results": {"notes": ["Within 1.5 eV of the Fermi level the density of states, per eV and atom and averaged over about 0.1 eV, is highest (0.77) at +0.20 eV. It stays above half of that from −1.18 to +0.93 eV. Within 1.5 eV of the Fermi level it is lowest (0.20) at the lower end of that range.", "The remaining notes are on the crystal's structure and ground state.", "In r²SCAN the crystal came out without moments, but a metal with much Dy can have a lower state with weak 5d moments, as the element has. Its formation energy, and any height above the hull, would then be slightly too high."]}, "run_times": {"this_property": ["Our DFT code, r²SCAN single point with density of states (9 atoms, 324 k-points, 1,700-point k-mesh for the density of states): 32 s on 16 vCPUs (AMD EPYC)."]}}